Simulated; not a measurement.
{"formula": "V2O3", "space_group": "C2/c", "property": "a calculation that gave no result", "of": {"calculation": "a core-hole calculation", "settings": {"element": "O", "functional": "r2scan+u"}}, "method": {"name": "a core-hole calculation in r²SCAN+U, for the crystal as relaxed in r²SCAN+U (U = 1 eV on V)", "program": "dft"}, "notes": ["The remaining notes are on the crystal's structure and ground state.", "In our tests on oxides, the gap in r²SCAN with a U missed measured ones by 0.5 eV on average, and was about as often too wide as too narrow.", "r²SCAN+U can choose the wrong magnetic order, or give one to a crystal that really has none."], "caution": "The crystal's structure or ground state is in some doubt; see the notes after the results.", "structure": {"cell": {"a": 8.631, "b": 5.074, "c": 5.545, "beta": 123.34}, "sites": [["V", "8f", 0.0955, 0.2469, 0.0482], ["O", "4e", 0, 0.0696, 0.25], ["O", "8f", 0.1527, 0.4, 0.7579]], "relaxed_in": "r²SCAN+U (U = 1 eV on V)", "starting_structure": "a measured one from the Crystallography Open Database"}, "ground_state": {"method": "r²SCAN+U", "program": "dft", "energy_above_hull_meV_per_atom": 0, "magnetic_order": "antiferromagnetic"}, "notes_on_the_results": {"notes": ["The DFT code gave no binding energy, since with the hole the supercell's moments or occupations changed by more than it allows for a hole.", "The remaining notes are on the crystal's structure and ground state.", "Against the structure on which the magnetic orders were first compared, the lowest one's relaxation strains the crystal by up to 2.5% and shifts atoms by up to 0.07 Å."]}, "run_times": {"this_calculation": ["r²SCAN+U single point (20 atoms, 32 k-points, spin-polarised): 7 s on 4 vCPUs (AMD EPYC).", "PBEsol+U DFPT permittivity and Born charges with their ground state (20 atoms, 160 k-points, 640-point k-mesh for the field's response in a reduced basis, spin-polarised): 3.9 min on 32 vCPUs (AMD EPYC).", "pydefect, image-charge correction: 1 s on 4 vCPUs (Intel Xeon).", "r²SCAN+U ΔSCF core-level binding energy from a ground state and a core-hole run, with its final state rejected (80 atoms, 2×2×2 k-mesh, spin-polarised): 2.0 min on 16 vCPUs (AMD EPYC).", "Together these used 2.6 vCPU-hours."]}}